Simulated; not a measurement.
{"formula": "LaPtGa6", "space_group": "P4/mmm", "property": "electric field gradients and quadrupole couplings", "method": {"name": "r²SCAN", "program": "dft", "known_error": "These runs use's own PAW data, which differ from the ground state's."}, "notes": ["The gradients are for atoms at rest. Vzz is the tensor's principal value of largest size. A coupling is the size of eQVzz/h, for the isotope's tabulated quadrupole moment Q (Stone, IAEA, INDC(NDS)-0833, 2021). A site's number counts its element's sites in the structure's order.", "Spin–orbit coupling is left out, which can move the gradients at and beside Pt. In our tests it moved some heavy elements' by next to nothing, and Bi's in Bi₂Se₃ by over half.", "We haven't compared a gradient at Pt with measurement, so the known error doesn't cover it."], "caution": "Some of these results are doubtful; see the notes after them.", "structure": {"cell": {"a": 4.373, "c": 7.955}, "sites": [["La", "1a", 0, 0, 0], ["Pt", "1b", 0, 0, 0.5], ["Ga", "2h", 0.5, 0.5, 0.1521], ["Ga", "4i", 0, 0.5, 0.3294]], "relaxed_in": "r²SCAN", "starting_structure": "a calculated one from the Alexandria database"}, "values": {"sites": {"La": {"Vzz_1e21_V_per_m2": 5.28, "asymmetry": 0.0, "isotope": "139La", "quadrupole_coupling_size_MHz": 26.3, "highest_NQR_line_MHz": 5.64}, "Pt": {"Vzz_1e21_V_per_m2": 8.14, "asymmetry": 0.0, "Vzz_axis": "along c"}, "Ga1": {"Vzz_1e21_V_per_m2": -2.62, "asymmetry": 0.0, "isotope": "69Ga", "quadrupole_coupling_size_MHz": 10.8, "highest_NQR_line_MHz": 5.41}, "Ga2": {"Vzz_1e21_V_per_m2": 7.57, "asymmetry": 0.08, "isotope": "69Ga", "quadrupole_coupling_size_MHz": 31.3, "highest_NQR_line_MHz": 15.7}}}, "ground_state": {"method": "r²SCAN", "program": "dft", "energy_above_hull_meV_per_atom": 0, "magnetic_order": "none"}, "notes_on_the_results": {"notes": ["By Löwdin's projections in the DFT code, Pt's d orbitals hold 8.97 electrons, and dxy + dx²−y² − (dxz + dyz)/2 − dz² is −0.06, with z along the axis of Vzz. These counts move charge from anions to cations, so they compare only between sites with like neighbours, and to about 0.03 electron. A positive imbalance makes Vzz more positive, but uneven p orbitals, which aren't counted, often outweigh it.", "The gradient at Pt is what is left of large parts that cancel.", "At La, Ga1 and Ga2, a coarser mesh of k-points may change the gradient by up to a quarter, or by 0.04 × 10²¹ V/m² where it is small."]}, "run_times": {"this_property": ["r²SCAN single point with electric field gradients (8 atoms, 2,700 k-points): 25 s on 4 vCPUs (Intel Xeon).", "r²SCAN single point with electric field gradients on a coarser k-mesh as a check (8 atoms, 1,210 k-points): 91 s on 4 vCPUs (Intel Xeon).", "r²SCAN single point (8 atoms, 576 k-points): 16 s on 4 vCPUs (AMD EPYC).", "Together these used 8.8 vCPU-minutes."]}}